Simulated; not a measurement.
{"material": "amorphous Sb₃₈Ge₂₉Se₃₃", "nominal_atomic_percent": {"Ge": 29.0, "Sb": 38.0, "Se": 33.0}, "how_its_cells_were_made": "A learned potential (a NEP) cooled 6 melts of about 100 atoms (starting temperature 1200 K) at 0.7 K/ps, under 0.3 GPa, and another, PET-MAD, annealed them. VASP, in r²SCAN+rVV10 without spin, then relaxed each glass's atoms and volume at 0 K. The melts were cooled under a load, which was chosen to bring six trial glasses near their measured densities. So fast a quench leaves more disorder than a real glass has, and the composition may really crystallise or unmix.", "cells": 6, "density": {"method": "The volume that VASP's r²SCAN+rVV10 gave after the learned potential's quench.", "known_error": "It was about 4% under the measured density in 32 chalcogenide glasses and films.", "g_per_cm3": 5.33}, "thermal_conductivity": {"method": "Calculated by the harmonic theory of Allen and Feldman, in r²SCAN+rVV10 without spin, by our plane-wave PAW DFT code. That relaxed each cell's atoms again at its volume, to 0.003 eV/Å, and found its force constants by perturbation theory, at 300 eV and Γ. They were interpolated to 4×4×4 wavevectors, with the long-ranged forces of the Born charges. Those forces are left out in cells 1, 2, 4, 5 and 6, where the filled and empty levels at that k-point, which may be a defect's, lie within 0.5 eV, and the levels there are smeared by 0.05 eV. A mode's diffusivity sums its couplings to the others by the heat flux, and we gave that sum's delta function a Gaussian's standard deviation of 0.37 to 0.38 meV, which is four spacings of the lower half of the modes. The modes have Bose–Einstein statistics, and the structure is frozen at every temperature. Anharmonicity, the long free paths of sound waves, any electrons' heat and a film's interfaces are left out.", "known_error": "It usually reads low, and it failed its check on changes. For about 35 chalcogenide glasses and films at room temperature, it gave a median of about 0.75 of the measured value, and 0.6 to 1.15 for eight in ten. Most bulk selenides read about 0.7, as did Ge₂Sb₂Te₅, the best-measured film, while one laboratory's films and two Te-rich glasses mostly read high. It followed the changes among bulk Ge–Ga–Se glasses, but among like tellurides it did worse than assuming none. Other temperatures are unchecked, and many such glasses soften or crystallise below 600 K.", "numerical_tests": "In tests on about ten chalcogenide cells, another k-point moved the value at 300 K by up to 4%, and the recommended 500 eV by about 1% at most. Leaving out the Born charges' forces lowered it by 2 to 6%. VASP's force constants, with our own sum, gave 7% more in one cell. Twice the atoms moved GeSe₂'s by −1 ± 3%.", "cautions": ["Some of these results are doubtful; see the notes after them."], "at_300_k_w_per_m_k": 0.166, "its_standard_error_over_the_cells": 0.004, "by_cell_at_300_k_w_per_m_k": {"1": 0.161, "2": 0.172, "3": 0.159, "4": 0.171, "5": 0.18, "6": 0.153}, "thermal_diffusivity_at_300_k_mm2_per_s": 0.121, "by_temperature_w_per_m_k": {"100 K": 0.153, "150 K": 0.16, "200 K": 0.164, "250 K": 0.165, "300 K": 0.166, "400 K": 0.167, "500 K": 0.167, "600 K": 0.167}, "notes_on_the_results": {"cautions": ["In cell 2, some interpolated modes away from Γ are imaginary, and are left out."]}}, "minimum_thermal_conductivity": {"method": "Cahill and Pohl's formula, for comparison, with the speeds of sound from Voigt's averages of VASP's r²SCAN+rVV10 elastic constants. For those a learned potential proposed how the ions follow a strain.", "known_error": "It reads high. For about 35 chalcogenides, the value at 300 K was a median 1.3 times the measured one, and 1.1 to 2.1 for eight in ten. Such cells' Young's moduli average about 14% under the measured ones, so the speeds are probably a little low.", "longitudinal_and_transverse_speeds_km_per_s": [2.65, 1.48], "at_300_k_w_per_m_k": 0.32, "at_high_temperature_w_per_m_k": 0.33}, "thermodynamics": {"method": "Our harmonic sums over the same r²SCAN+rVV10 modes of our DFT code, at constant volume.", "known_error": "They weren't checked against measurements. They leave out anharmonicity, expansion, the glass transition and the configurational entropy.", "heat_capacity_j_per_g_k": {"100 K": 0.197, "150 K": 0.23, "200 K": 0.244, "250 K": 0.252, "300 K": 0.256, "400 K": 0.261, "500 K": 0.263, "600 K": 0.264}, "vibrational_entropy_at_300_k_j_per_k_and_mole_of_atoms": 42.7, "zero_point_energy_mev_per_atom": 23.9}, "vibrations": {"method": "Our sums over the same harmonic r²SCAN+rVV10 modes and Allen–Feldman diffusivities of our DFT code, with the cells pooled. A participation ratio is 1 where all atoms share a mode's energy equally.", "known_error": "They weren't checked against measurements. In four cells of various glasses, VASP's wavenumbers agreed within about 5 cm⁻¹ (root mean square). So small a cell describes the lowest band poorly, and overstates a localised mode's participation ratio.", "columns": ["per cent of the modes", "their mean diffusivity in mm²/s", "per cent of the conductivity at 300 K", "their mean participation ratio at Γ", "per cent of the infrared intensity at Γ, by the Born charges of cell 3"], "by_wavenumber_per_cm": {"0 to 20": [1.7, 0.625, 9.2, 0.36, 1.8], "20 to 40": [8.0, 0.329, 22.5, 0.46, 2.3], "40 to 60": [12.1, 0.235, 24.2, 0.49, 4.7], "60 to 80": [12.8, 0.18, 19.7, 0.48, 6.9], "80 to 100": [10.6, 0.124, 11.2, 0.41, 8.1], "100 to 120": [6.2, 0.068, 3.5, 0.29, 6.6], "120 to 140": [5.9, 0.04, 2.0, 0.21, 5.8], "140 to 160": [8.1, 0.039, 2.6, 0.19, 7.5], "160 to 180": [6.9, 0.031, 1.7, 0.16, 11.1], "180 to 200": [6.2, 0.023, 1.1, 0.12, 12.2], "200 to 220": [7.3, 0.019, 1.1, 0.11, 13.6], "220 to 240": [4.6, 0.013, 0.5, 0.08, 4.3], "240 to 260": [4.7, 0.013, 0.5, 0.09, 8.8], "260 to 280": [3.6, 0.009, 0.2, 0.06, 3.7], "280 to 300": [1.2, 0.003, 0.0, 0.04, 2.7], "300 to 320": [0.1, 0.001, 0.0, 0.03, 0.0]}}, "run_times": ["r²SCAN+rVV10 relaxation, perturbation theory and Allen–Feldman sums in our DFT code, 5 runs (100 atoms): 866 to 1,067 s each on 16 vCPUs (AMD EPYC).", "r²SCAN+rVV10 relaxation, perturbation theory with a field and Allen–Feldman sums in our DFT code (100 atoms): 1,236 s on 16 vCPUs (AMD EPYC)."]}